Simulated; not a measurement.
{"formula": "Sr3PtGa2", "space_group": "Pnma", "property": "Bader charges", "method": {"name": "r²SCAN, with Bader's analysis of the density", "program": "our DFT code", "known_error": "In our tests on over 100 crystals, our DFT code's and VASP's mean charges of an element differed by 0.01 e in the median, and by about 0.3 e at most, in perchlorates, where our DFT code's match a calculation with all the electrons."}, "notes": ["Sites are numbered by element in the order of the structure's list, and are given only where an element's atoms differ by 0.05 e or more.", "A Bader charge is not an oxidation state: in a salt it's usually smaller, and in an alloy it also counts how the atoms share the space.", "Our own script averages the atoms' charges, and gives any maximum of the density on a bond between two like atoms of a non-metal or metalloid to those atoms.", "Electrons between the atoms, as in an electride, count as an atom's unless the density has a maximum there.", "The values leave out spin–orbit coupling."], "values": {"mean_charges_e": {"Sr": 1.28, "Pt": -1.72, "Ga": -1.07}, "charges_of_unlike_sites_e": {"Ga1": -1.42, "Ga2": -0.71}, "mean_basin_volumes_Å3": {"Sr": 23.4, "Pt": 34.5, "Ga": 39.4}}, "structure": {"cell": {"a": 12.669, "b": 4.457, "c": 13.004}, "sites": [["Sr", "4c", 0.0653, 0.25, 0.1203], ["Sr", "4c", 0.2056, 0.25, 0.8001], ["Sr", "4c", 0.3887, 0.25, 0.0525], ["Pt", "4c", 0.1227, 0.25, 0.3644], ["Ga", "4c", 0.2877, 0.25, 0.4848], ["Ga", "4c", 0.4586, 0.25, 0.8097]], "relaxed_in": "r²SCAN", "starting_structure": "a calculated one from the Alexandria database"}, "ground_state": {"method": "r²SCAN", "program": "our DFT code", "energy_above_hull_meV_per_atom": 48, "magnetic_order": "none"}, "run_times": {"this_property": ["Our DFT code, r²SCAN single point with Bader charges (24 atoms, 126 k-points): 77 s on 16 vCPUs (Intel Xeon)."]}}